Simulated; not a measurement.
{"formula": "ZnGa2Se2S2", "space_group": "C2", "property": "electronic permittivity and Born charges", "method": {"name": "HSE06 perturbation theory, with the ions held, on the structure from r²SCAN", "program": "dft", "known_error": "In our tests of HSE06 on 19 crystals without moments, the electronic permittivity was typically 2% from the measured one, and at worst 35% too low."}, "notes": ["The indices and the reflectance, at normal incidence, hold well below the gap and above the vibrations, and the polarisability is by Clausius and Mossotti's relation. A single permittivity is a mean over directions, and the single index and the reflectance follow from the mean electronic permittivity. The principal indices are listed lowest first, and the birefringence is their spread.", "Tensors have x along a and y in the plane of a and b, and a Born tensor is that of the atom at its site's listed position, with a row for each direction of the field. An element's sites are numbered in the structure's order.", "The structure's stability wasn't tested in HSE06.", "The remaining notes are on the crystal's structure and ground state.", "The gap in r²SCAN is typically 20 to 30% too narrow, by our tests."], "structure": {"cell": {"a": 7.623, "b": 10.638, "c": 5.431, "beta": 134.11}, "sites": [["Zn", "2a", 0, 0, 0], ["Ga", "2a", 0, 0.4975, 0], ["Ga", "2b", 0, 0.7401, 0.5], ["Se", "4c", 0.2324, 0.3619, 0.4951], ["S", "4c", 0.2434, 0.6241, -0.0026]], "relaxed_in": "r²SCAN", "starting_structure": "a calculated one from the Open Quantum Materials Database"}, "values": {"electronic_permittivity": 5.84, "refractive_index": 2.42, "principal_refractive_indices": [2.409, 2.418, 2.423], "birefringence": 0.014, "reflectance_below_the_gap": 0.172, "electronic_polarisability_Å3_per_formula_unit": 23.3, "electronic_permittivity_tensor": [[5.8, 0, -0.01], [0, 5.87, 0], [-0.01, 0, 5.84]], "born_charges_e": [{"site": "Zn", "mean": 2.07, "tensor": [[2.18, 0, -0.26], [0, 1.79, 0], [0.38, 0, 2.24]]}, {"site": "Ga1", "mean": 2.67, "tensor": [[2.67, 0, 0.48], [0, 2.56, 0], [-0.59, 0, 2.78]]}, {"site": "Ga2", "mean": 2.65, "tensor": [[2.43, 0, -0.19], [0, 3.15, 0], [0.21, 0, 2.39]]}, {"site": "Se", "mean": -1.68, "tensor": [[-1.29, 0.67, -0.12], [0.49, -1.67, 0.06], [-0.12, 0.09, -2.1]]}, {"site": "S", "mean": -2.01, "tensor": [[-2.35, -0.14, 0.1], [-0.12, -2.08, 0.62], [0.12, 0.54, -1.61]]}]}, "ground_state": {"method": "r²SCAN", "program": "dft", "energy_above_hull_meV_per_atom": 6, "magnetic_order": "none"}, "run_times": {"this_property": ["HSE06 single point (7 atoms, 36 k-points): 19 s on 16 vCPUs (Intel Xeon).", "HSE06 DFPT permittivity and Born charges with their ground state (7 atoms, 36 k-points, further k-points of its own for the field's response): 3.0 min on 16 vCPUs (Intel Xeon).", "Together these used 53 vCPU-minutes."]}}